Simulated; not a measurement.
{"subject": "Segregation of In in place of Cu to the (112)[1-10] symmetric tilt boundary of CuAl2 (θ phase)", "series": ["Guests in place of Cu at the (112)[1-10] symmetric tilt boundary of CuAl2 (θ phase), in which the guest changes", "In in place of Cu at the grain boundaries of CuAl2 (θ phase), in which the boundary changes"], "method": "Plane-wave PAW r²SCAN, at a cutoff of 450 eV, with no spin–orbit coupling, zero-point energy or entropy. The periodic cell has 138 sites and one guest for every 0.83 nm² of the boundary, 9.8 Å from its images. Its size is fixed, and its second boundary, whose atoms are held, is 12.1 Å away. The learned potential PET-MAD proposed forms at the boundary from 61 starts. r²SCAN relaxed 7 of those forms, mostly the likeliest to be lowest. The perfect crystal, in a cell of 96 sites, was searched likewise. Throughout, the perfect crystal included, the guest replaces one Cu atom. It may prefer another sort of site, which isn't compared here. A guest beside a vacancy wasn't tried, and a large one may lie lower there. Relaxations ran to 0.015 eV/Å, looser than the program's default, on 6 k-points with a Gaussian smearing of 0.25 eV. Each energy is a single point on 31 k-points, at a smearing of 0.15 eV, with a search for lower electronic states, extrapolated to no smearing. In those the program solves a few k-points and interpolates to the rest, which isn't its default, and the search's trials take a coarser mesh. The other cells' meshes are about as dense. The other methods are such single points on r²SCAN's lowest structures, scaled to their own volume of CuAl2: PBEsol (360 eV, lengths × 1.0011) and RPBE (360 eV, lengths × 1.0199). Neighbours are an element's atoms up to 1.25 times as far as its nearest. A Bader charge is left out where the program warned that the basins are ill-defined. A segregation energy is a form's energy less that of the guest's lowest form in the perfect crystal, so a negative one means that the boundary binds it. Whether the guest would dissolve or precipitate isn't tested.", "known_errors": "In our tests on 6 cases in conducting compounds, twice the area moved the lowest segregation energy by 0.03 eV on average (3% of the mean size, and at most 0.05 eV), and the change in the work of separation by 0.02 eV on average (2% of the mean size, and at most 0.03 eV). Harder searches on other potentials found a form over 0.05 eV lower, in the bulk or at the boundary, in 1 of 20 random cases, and on the faces in 1 of 20. The wider cells were of NiAl, RuAl and TiN, the searches were in those, ZrN and TaN, and neither had a silicide or an antisite.", "lab_check": "Too few measurements could be compared to pass or fail our segregation energies in conducting compounds. Against the only one, a loosely measured free energy in NiAl, r²SCAN bound the guest too strongly, by 438% of the measured size.", "clean_boundary": {"method": "r²SCAN", "crystal": "θ phase", "disorientation_deg": 59.03, "energy_J_m2": 0.232, "excess_volume_A": 0.06, "work_of_separation_J_m2": 2.27, "roomiest_hole_radius_A": 2.33, "roomiest_hole_radius_in_the_bulk_A": 1.85, "repeat_in_coincidence_cells": 2, "found_by": "A search of 14,672 trials on interatomic potentials, ranked by the learned PET-MAD, varied the grains' slide, the boundary's number of atoms and its repeat, at the crystal's composition. r²SCAN relaxed the lowest candidates, and this is the lowest of those that ended soundly, or the simplest that ties with it."}, "in_the_perfect_crystal": [{"form": "in place of Cu", "r²SCAN": {"site_without_the_guest": {"neighbours": "2 Cu at a mean 2.40 Å and 8 Al at a mean 2.56 Å", "Voronoi_volume_A3": 12.1}, "guest_to_neighbours_A": {"Cu": [2.45, 2.45], "Al": [2.76, 2.76, 2.76, 2.76, 2.76, 2.76, 2.76, 2.76]}, "guest_Voronoi_volume_A3": 14.9, "largest_move_of_the_host_A": 0.21, "guest_Bader_charge_e": -1.33}}], "at_the_boundary": [{"form": "in place of Cu, on the plane", "such_places_per_nm2": 1.21, "r²SCAN": {"site_without_the_guest": {"neighbours": "7 Al at a mean 2.59 Å and 2 Cu at a mean 2.60 Å", "Voronoi_volume_A3": 13.8}, "guest_to_neighbours_A": {"Cu": [2.56, 2.73], "Al": [2.63, 2.78, 2.8, 2.81, 2.88, 2.9, 2.92, 3.16, 3.22, 3.23]}, "guest_Voronoi_volume_A3": 16.7, "largest_move_of_the_host_A": 0.36, "guest_Bader_charge_e": -0.68, "segregation_energy_eV": -0.57}}, {"form": "in place of Cu, on the plane (the roomiest site)", "such_places_per_nm2": 1.21, "r²SCAN": {"site_without_the_guest": {"neighbours": "9 Al at a mean 2.68 Å and 2 Cu at a mean 2.70 Å", "Voronoi_volume_A3": 13.9}, "guest_to_neighbours_A": {"Cu": [2.57, 2.77], "Al": [2.63, 2.79, 2.8, 2.85, 2.85, 2.89, 2.96, 3.01, 3.04]}, "guest_Voronoi_volume_A3": 16.6, "largest_move_of_the_host_A": 0.32, "segregation_energy_eV": -0.54}}, {"form": "in place of Cu, 1.9 Å from the plane", "such_places_per_nm2": 1.21, "r²SCAN": {"site_without_the_guest": {"neighbours": "8 Al at a mean 2.58 Å and 2 Cu at a mean 2.70 Å", "Voronoi_volume_A3": 13.3}, "guest_to_neighbours_A": {"Cu": [2.68, 2.84], "Al": [2.7, 2.74, 2.76, 2.77, 2.83, 2.88, 2.91, 2.95, 3.1]}, "guest_Voronoi_volume_A3": 16.9, "largest_move_of_the_host_A": 0.45, "guest_Bader_charge_e": -1.05, "segregation_energy_eV": -0.46}}, {"form": "in place of Cu, 1.5 Å from the plane", "such_places_per_nm2": 1.21, "r²SCAN": {"site_without_the_guest": {"neighbours": "8 Al at a mean 2.59 Å and 2 Cu at a mean 2.62 Å", "Voronoi_volume_A3": 13.1}, "guest_to_neighbours_A": {"Al": [2.64, 2.66, 2.7, 2.85, 2.88, 2.89, 2.92, 2.95, 3.18], "Cu": [2.68, 2.68]}, "guest_Voronoi_volume_A3": 16.3, "largest_move_of_the_host_A": 0.53, "segregation_energy_eV": -0.29}}, {"form": "in place of Cu, 1.9 Å from the plane", "such_places_per_nm2": 1.21, "r²SCAN": {"site_without_the_guest": {"neighbours": "9 Al at a mean 2.63 Å and 2 Cu at a mean 2.62 Å", "Voronoi_volume_A3": 13.0}, "guest_to_neighbours_A": {"Cu": [2.63, 2.78], "Al": [2.7, 2.72, 2.73, 2.74, 2.82, 2.84, 2.9, 2.91, 3.15]}, "guest_Voronoi_volume_A3": 16.3, "largest_move_of_the_host_A": 0.42, "segregation_energy_eV": -0.26}}, {"form": "in place of Cu, 1.9 Å from the plane", "such_places_per_nm2": 1.21, "r²SCAN": {"site_without_the_guest": {"neighbours": "8 Al at a mean 2.53 Å and 1 Cu at a mean 2.46 Å", "Voronoi_volume_A3": 12.8}, "guest_off_that_site_A": 0.31, "guest_to_neighbours_A": {"Cu": [2.6], "Al": [2.63, 2.67, 2.72, 2.72, 2.77, 2.9, 2.92, 2.99]}, "guest_Voronoi_volume_A3": 17.5, "largest_move_of_the_host_A": 0.64, "segregation_energy_eV": -0.21}}, {"form": "in place of Cu, 1.6 Å from the plane (the tightest site)", "such_places_per_nm2": 1.21, "r²SCAN": {"site_without_the_guest": {"neighbours": "8 Al at a mean 2.55 Å and 2 Cu at a mean 2.48 Å", "Voronoi_volume_A3": 12.3}, "guest_to_neighbours_A": {"Al": [2.61, 2.69, 2.77, 2.83, 2.85, 2.86, 2.9, 2.91], "Cu": [2.62, 2.77, 3.09]}, "guest_Voronoi_volume_A3": 16.4, "largest_move_of_the_host_A": 0.84, "segregation_energy_eV": 0.04}}], "lowest_form": {"segregation_energy_eV": {"r²SCAN": -0.57, "PBEsol": -0.5, "RPBE": -0.48}, "agreement": "The methods agree on the sign. In r²SCAN, PBEsol and RPBE the boundary binds the guest. They span 0.09 eV, or 16% of the largest."}, "cohesion": {"method": "The cell is parted at the weakest cut that was found for the clean boundary (others may be as weak) by 13 Å of vacuum, with a dipole correction, and relaxed. The change in the work of separation is the guest's energy on the faces less that in its lowest form at the boundary (Rice and Wang's measure), so a positive one strengthens it and a negative one embrittles it. This is ideal brittle parting, with no plasticity, and it matters only as far as the guest gathers there. r²SCAN relaxed 4 of the potential's forms on the faces.", "lab_check": "Too few measurements could be compared to pass or fail our changes to cohesion in conducting compounds. r²SCAN had the right sign for 0 of 2 guests that mechanical tests find to strengthen NiAl's boundaries, or for 2 of 2 with the guest left where the cut finds it. No other compound was checked.", "doubts": ["Some of these results are doubtful; see the notes after them."], "with_the_guest_in_its_lowest_form_on_or_just_under_either_face": {"form": "0.6 Å beyond the outermost plane of a face that ends in Al, with one Cu site left empty 1.7 Å away", "r²SCAN": {"site_without_the_guest": {"neighbours": "6 Al at a mean 2.53 Å and 2 Cu at a mean 2.64 Å"}, "guest_off_that_site_A": 1.73, "guest_to_neighbours_A": {"Al": [2.81, 2.87, 2.91, 2.93], "Cu": [2.96]}, "largest_move_of_the_host_A": 1.96, "guest_Bader_charge_e": -0.09, "change_in_work_function_eV": -0.01, "segregation_energy_eV": -2.29}, "change_in_work_of_separation_eV_per_guest": {"r²SCAN": -1.73, "PBEsol": -1.57, "RPBE": -1.54}, "at_this_coverage": {"r²SCAN": {"J_m2": -0.33, "percent_of_the_clean_work": -14.8}}, "agreement": "The methods agree on the sign. In r²SCAN, PBEsol and RPBE it lowers the work of this parting, which may not be the easiest. They span 0.19 eV, or 11% of the largest."}, "with_the_guest_left_where_that_cut_finds_it": "the same form", "notes_on_the_results": {"doubts": ["A form on the faces that relaxed about 0.2 eV lower isn't counted, since in it the guest or a host's atom moved to the other element's site.", "So its faces are metastable, and the value of a guest that disturbs them is unsure by up to about 0.7 eV."]}}, "structure": {"about": "The lowest form at the boundary, relaxed in r²SCAN, in Å, from the guest outwards. The boundary is normal to z.", "cell": [[8.487, 4.875, 0.0], [0.0, 9.75, 0.0], [0.0, 0.0, 24.134]], "atoms": "In 0.00 0.00 0.00; Cu -0.93 -1.59 1.77; Al 0.39 0.93 -2.43; Cu 1.24 -1.64 -1.80; Al 1.30 2.11 1.26; Al 2.77 -0.36 -0.23; Al -1.01 -2.57 -0.52; Al -0.85 2.67 -0.68; Al 1.28 -0.42 2.57; Al -1.79 0.90 2.12; Al -2.42 0.68 -1.92; Al -3.07 -0.87 0.37; Al 1.36 -2.77 0.94; Cu -3.09 1.83 0.27; Cu -0.94 3.24 1.73; Al -0.83 -1.79 -3.35; Cu 1.26 3.19 -1.86; Cu -2.95 -1.82 -1.87; Cu -0.87 -0.42 3.94; Al 3.45 2.10 -0.94; Cu 3.49 -1.62 1.68; Cu 1.29 -0.53 -4.10; Al 3.38 -0.31 -2.78; Al -0.09 2.06 3.91; Al 4.13 0.93 1.89; Al 0.56 -4.08 -2.14; Al -1.61 -3.93 1.99; Al -3.03 -1.64 3.19; Al -0.86 3.11 -3.46; Cu -0.04 -4.82 0.13; Al -0.08 -2.81 3.94; Al -0.85 0.74 -4.80; Cu 3.40 3.26 1.66; Cu -2.95 -0.54 -4.01; Al 2.14 1.98 -4.15; Al 2.58 2.03 3.88; Cu 3.39 -0.43 3.86; Al 2.40 4.58 -0.15; Al -2.27 -4.24 -2.07; Al 1.19 4.62 2.50; Al 2.06 -2.91 -4.08; Al 2.57 -2.82 3.89; Al 1.24 -0.50 5.35; Al -3.04 0.86 4.60; Al -3.76 1.91 -4.04; Cu 1.29 4.35 -4.07; Cu -0.90 0.79 6.00; Al 3.40 4.34 -2.70; Al -2.89 -5.46 0.32; Al -3.71 -2.95 -4.05; Al -0.83 -4.11 -4.71; Cu 1.29 0.68 -6.19; Al 0.51 -1.75 -6.16; Al -1.67 -1.65 6.00; Al 3.40 -0.60 -5.53; Cu -0.90 -5.28 3.92; Al -2.18 -1.78 -6.12; Cu 3.32 4.43 3.88; Al -3.01 -4.00 4.57; Cu -2.97 0.65 -6.11; Cu 3.35 0.76 5.94; Al 0.53 3.12 -6.17; Al 1.21 4.38 5.32; Al -1.66 3.23 5.99; Al 1.23 2.04 6.61; Al 3.91 5.71 1.89; Al -2.18 3.09 -6.13; Al 1.23 -2.84 6.62; Cu -0.90 -4.08 6.01; Cu -2.98 -5.44 -4.07; Al 4.12 -1.67 5.97; Cu -3.02 -6.61 -1.89; Al -0.83 0.58 -7.58; Al 3.35 6.80 -1.39; Al 3.41 4.29 -5.49; Al 3.40 1.94 -6.80; Al -2.99 -6.54 3.23; Al 4.12 3.20 5.96; Cu -2.95 -4.21 -6.12; Al -3.02 0.70 7.40; Al -0.12 -0.47 8.07; Cu -0.90 2.00 8.07; Cu 1.29 5.56 -6.15; Al 2.54 -0.53 8.02; Al 2.08 -0.58 -8.25; Cu 1.28 1.89 -8.27; Cu -0.90 -2.89 8.09; Al -0.83 -4.29 -7.55; Cu 1.31 -2.98 -8.21; Cu 3.34 5.64 5.96; Cu -2.95 1.85 -8.19; Cu 3.33 1.96 8.03; Al -3.02 -4.17 7.38; Al -3.76 -0.62 -8.19; Al -0.83 -1.78 -8.93; Cu 3.33 -2.91 8.03; Cu -2.96 -3.01 -8.18; Al -0.13 4.42 8.08; Al -3.04 -1.65 8.70; Al 2.53 4.34 8.01; Al -0.85 3.14 -8.92; Al 2.08 4.27 -8.22; Al 1.22 1.79 9.39; Al 1.23 -2.98 9.41; Al 3.42 6.81 -6.79; Al 0.52 0.52 -10.21; Al -1.62 0.78 10.09; Al 3.40 1.83 -9.60; Cu -0.89 -1.63 10.19; Al -2.23 0.50 -10.15; Al -3.74 -5.50 -8.19; Cu 1.27 -1.81 -10.44; Cu -0.89 3.21 10.19; Al 4.08 0.63 9.93; Cu -2.93 -1.84 -10.35; Cu 3.39 -1.77 10.24; Cu 1.16 3.09 -10.46; Al 0.66 -4.25 -10.15; Al -1.56 -4.06 10.17; Al 1.18 -0.66 11.09; Cu -2.93 3.04 -10.35; Cu 3.39 3.07 10.29; Al -2.33 -4.28 -10.17; Al -3.03 -6.51 8.70; Al 3.36 -0.59 -10.94; Al 1.27 4.33 10.81; Al -2.93 -1.10 11.46; Al -0.91 2.06 -11.76; Al -0.79 -2.55 -11.70; Al 4.05 5.47 9.92; Al 3.44 6.60 -9.61; Al 2.09 1.70 11.91; Al 3.34 4.20 -11.13; Al 2.29 -3.17 11.94; Cu -3.68 1.37 -12.07; Cu -0.77 -5.24 -11.79; Cu -3.96 -3.41 -11.97; Al -3.03 -5.92 11.46"}, "run_times": ["relaxations with the learned potential PET-MAD, which propose the guest's sites, 3 runs (96 to 138 atoms): 144 to 482 s each on 16 vCPUs (AMD EPYC, Intel Xeon).", "r²SCAN relaxation, 23 runs (96 to 138 atoms): 84 to 1,233 s each on 8 vCPUs (AMD EPYC, AMD EPYC 9755, Intel Xeon).", "r²SCAN single point, with a search for lower electronic states, in the DFT code, 2 runs (96 atoms): 299 to 375 s each on 8 vCPUs (AMD EPYC).", "PBEsol stresses of the perfect crystal, for its lattice, in the DFT code (6 atoms): 51 s on 16 vCPUs (AMD EPYC).", "PBEsol single point, with a search for lower electronic states, in the DFT code, 2 runs (96 atoms): 139 to 158 s each on 8 vCPUs (AMD EPYC, Intel Xeon).", "RPBE stresses of the perfect crystal, for its lattice, in the DFT code (6 atoms): 49 s on 16 vCPUs (AMD EPYC).", "RPBE single point, with a search for lower electronic states, in the DFT code, 2 runs (96 atoms): 138 to 393 s each on 8 vCPUs (AMD EPYC, Intel Xeon).", "r²SCAN single point, with a search for lower electronic states, in the DFT code, 3 runs (138 atoms): 32 to 52 s each on one H100.", "r²SCAN single point, with a search for lower electronic states, in the DFT code, 7 runs (138 atoms): 281 to 594 s each on 16 vCPUs (AMD EPYC, Intel Xeon).", "PBEsol single point, with a search for lower electronic states, in the DFT code, 3 runs (138 atoms): 15 to 21 s each on one H100.", "RPBE single point, with a search for lower electronic states, in the DFT code, 3 runs (138 atoms): 20 to 23 s each on one H100.", "RPBE single point, with a search for lower electronic states, in the DFT code (138 atoms): 16 s on one H200.", "r²SCAN single point, with a search for lower electronic states, in the DFT code (138 atoms): 51 s on one H200.", "PBEsol single point, with a search for lower electronic states, in the DFT code (138 atoms): 28 s on one H200."]}